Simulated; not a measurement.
{"formula": "K2NaInCl4", "space_group": "P2/m", "property": "band gap", "method": {"name": "HSE06, without phonons or spin–orbit coupling, but for the values that name the coupling", "program": "dft", "known_error": "In our tests on 31 oxides and halides of Zn, Cd, Ga, In, Ge, Sn or Sb, HSE06's gap was nearly always narrower than the measured one, by 0.55 eV on average."}, "notes": ["Coordinates of k are in the reciprocal axes of the conventional cell."], "structure": {"cell": {"a": 7.388, "b": 4.309, "c": 7.63, "beta": 109.12}, "sites": [["K", "1a", 0, 0, 0], ["K", "1f", 0, 0.5, 0.5], ["Na", "1e", 0.5, 0.5, 0], ["In", "1g", 0.5, 0, 0.5], ["Cl", "2m", 0.2661, 0, 0.771], ["Cl", "2n", 0.257, 0.5, 0.231]], "relaxed_in": "r²SCAN+rVV10", "starting_structure": "a calculated one from the Alexandria database"}, "values": {"band_gap_eV": 3.89, "gap_type": "indirect", "valence_top_at": "zone-boundary point k = (0.5, 0.5, 0)", "conduction_bottom_at": "zone-boundary point k = (0.5, 0, 0)", "least_direct_gap_eV": 4.07, "least_direct_gap_at": "zone-boundary point k = (0.5, 0, 0)", "band_gap_with_spin_orbit_eV": 3.87}, "ground_state": {"method": "r²SCAN+rVV10", "program": "dft", "energy_above_hull_meV_per_atom": 68, "band_gap_eV": 3.3, "magnetic_order": "none"}, "notes_on_the_results": {"notes": ["The gap with spin–orbit coupling is HSE06's, less the 0.02 eV that the coupling takes from the gap in r²SCAN on this structure."]}, "run_times": {"this_property": ["HSE06 single point with band energies (8 atoms, 45 k-points, bands at 9 k-points): 20 s on 16 vCPUs (Intel Xeon).", "r²SCAN single point, 2 runs (8 atoms): 10 s (48 k-points) and 15 s (168 k-points) on 4 vCPUs (Intel Xeon).", "r²SCAN single point with band energies, 2 runs (8 atoms, 48 k-points): 15 s (bands at 64 k-points) and 16 s (bands at 110 k-points) on 4 vCPUs (Intel Xeon).", "r²SCAN+SOC single point with band energies (8 atoms, 48 k-points, with a search for the band edges over many further k-points): 10 s on 16 vCPUs (Intel Xeon).", "Together these used 12 vCPU-minutes.", "Of these, the runs added for a study of the band edges with spin–orbit coupling (methods run: r²SCAN, r²SCAN+SOC) used 6.4 vCPU-minutes.", "A calculation may also rest on runs that weren't added for it."]}}